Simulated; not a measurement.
{"formula": "RbInS2", "space_group": "C2/c", "property": "relaxed structure and ground state", "method": {"name": "B3LYP", "program": "dft", "in_general": "The crystal is relaxed with density functional theory in a plane-wave PAW code, using B3LYP, a hybrid functional that was fitted to molecules, with a fifth of exact exchange, with spin. DFT starts from a learned potential's guess (PET-MAD or PET-OMat) where that lies near the starting structure, and from the starting structure too where the guess goes far. A few collinear magnetic orders are tried wherever a moment survives, and the relaxation keeps the starting symmetry unless such an order lowers it. All this is at 0 K, for perfectly ordered crystals, without zero-point energy, spin–orbit coupling, a Hubbard U or long-range dispersion forces. Here r²SCAN relaxes each crystal first and searches its magnetic orders. B3LYP then relaxes it again on a coarser k-mesh, and its energy is corrected to the usual mesh by the change that r²SCAN shows between the two. In HSE06, where we tested it, that leaves an error of about 2 meV per atom in an insulator, and up to 20 in a metal. Where both functionals give a crystal no moments and a gap of over 0.15 eV, and r²SCAN shows that the coarser mesh displaces its structure, that is corrected in the same way."}, "values": {"volume_Å3_per_atom": 31.94, "density_g_per_cm3": 3.44, "formation_energy_eV_per_atom": -1.141, "band_gap_eV": 3.29, "least_direct_gap_eV": 3.29, "magnetic_order": "none"}, "structure": {"cell": {"a": 11.42, "b": 11.419, "c": 15.935, "beta": 100.36}, "sites": [["Rb", "8f", 0.035, 0.1881, 0.3865], ["Rb", "8f", 0.2148, 0.4389, 0.1122], ["In", "8f", 0.1014, 0.1887, 0.6602], ["In", "8f", 0.1462, 0.4362, 0.8404], ["S", "4e", 0, 0.433, 0.25], ["S", "4e", 0, 0.9424, 0.25], ["S", "8f", 0.0453, 0.3132, 0.9362], ["S", "8f", 0.2047, 0.0634, 0.5669], ["S", "8f", 0.2451, 0.188, 0.2491]], "relaxed_in": "B3LYP", "starting_structure": "a measured one from the Crystallography Open Database", "before_relaxation": {"space_group": "C2/c", "cell": {"a": 11.065, "b": 11.064, "c": 15.58, "beta": 100.24}, "sites": [["Rb", "8f", 0.0349, 0.1875, 0.3878], ["Rb", "8f", 0.2155, 0.4381, 0.1122], ["In", "8f", 0.1018, 0.1883, 0.6598], ["In", "8f", 0.1467, 0.4367, 0.8404], ["S", "4e", 0, 0.4285, 0.25], ["S", "4e", 0, 0.9464, 0.25], ["S", "8f", 0.0467, 0.3128, 0.938], ["S", "8f", 0.2034, 0.0625, 0.5638], ["S", "8f", 0.2412, 0.1878, 0.2498]]}}, "measured": ["Measured at an unlisted temperature: a = 11.065 Å, b = 11.064 Å, c = 15.580 Å and β = 100.24° (Huang et al., Journal of Solid State Chemistry 178, 2128, 2005; COD 1535651). The relaxed volume is 8.9% larger. In the measured cell, the relaxed fractional coordinates put every atom within 0.05 Å of its measured place."], "notes_on_the_results": {"notes": ["Relaxed RbInS₂: space group C2/c, 32 atoms in the primitive cell, 31.94 Å³ per atom, 3.44 g/cm³", "Neighbours: Rb1 has 8 S (6 at 3.43 to 3.53 and 2 at 4.08 to 4.13 Å) and 2 Rb at 4.03 and 4.05 Å. Rb2 has 8 S (6 at 3.42 to 3.59 and 2 at 4.08 to 4.14 Å), 2 Rb at 4.03 and 4.05 Å and 2 In at 4.11 and 4.12 Å. In1 and In2 have 4 S at 2.50 to 2.51 Å [InS₄ tetrahedron]. S1, S2 and S5 have 2 In at 2.50 Å (106° apart) and 4 Rb at 3.52 to 3.59 Å. S3 and S4 have 2 In at 2.50 to 2.51 Å (106 to 109° apart) and 4 Rb (2 at 3.42 to 3.47 and 2 at 4.08 to 4.14 Å). The shortest In–In distance is 3.99 Å.", "Formation energy: −1.141 eV per atom, from bcc Rb (space group Im-3m), tetragonal In (space group I4/mmm) and orthorhombic S₈ (space group Fddd).", "Magnetism: no moments.", "r²SCAN had relaxed the crystal to 30.18 Å³ per atom.", "Band gap (B3LYP): 3.29 eV, direct, at Γ. The valence bands are as high at a point near k = (0.15, 0.15, 0.03), to within 0.01 eV. On this structure r²SCAN's gap is 2.48 eV, and direct. Here k is in the reciprocal axes of the conventional cell."]}, "run_times": {"this_calculation": ["The learned potential PET-MAD, first guess at the structure, which DFT may not use (32 atoms): 13 s on 4 vCPUs (AMD EPYC).", "r²SCAN single point, 3 runs (32 atoms): from 19 s to 23 s (both of those: 48 k-points) on 16 vCPUs, summing to 62 s.", "r²SCAN single point (32 atoms, 9 k-points): 12 s on 4 vCPUs (AMD EPYC).", "r²SCAN relaxation (32 atoms, 12 k-points, 4 steps): 18 s on 16 vCPUs (Intel Xeon).", "B3LYP relaxation (32 atoms, 9 k-points, 5 steps): 54 s on 32 vCPUs (AMD EPYC).", "r²SCAN single point with band energies, 3 runs (32 atoms, 12 k-points): from 12 s (bands at 15 k-points) to 56 s (bands at 20 k-points) on 16 vCPUs, summing to 85 s.", "B3LYP single point with band energies (32 atoms, 9 k-points, bands at 1 k-point): 32 s on 32 vCPUs (AMD EPYC).", "Together these used 92 vCPU-minutes."]}}